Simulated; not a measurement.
{"reaction": "Ir(iPr-amd)3 + H2O → Ir(OH)(iPr-amd)2 + HiPr-amd", "what": "Exchange of iPr-amd in tris(N,N'-diisopropylacetamidinato)iridium with H2O, in the gas", "ligands": {"iPr-amd": "N,N'-diisopropylacetamidinato", "OH": "hydroxo"}, "about": "Each species is calculated as one uncharged molecule in vacuum, in its lowest form found, whatever its form in a real solid, liquid or vapour. Molecules are chosen to fill series, and some have never been made.", "series": ["Exchange of iPr-amd in M(iPr-amd)3 with H2O, in the gas", "Exchange of X in IrX3 with H2O, in the gas"], "method": {"program": "The DFT code, in Gaussian basis sets, with all electrons and scalar relativity (X2C).", "structures": "Shapes, conformers and spins were searched with the learned potential OrbMol-v2. The lowest few of each spin were then relaxed in PBE0-D3(BJ), which also gave the harmonic vibrations. That used x2c-TZVPPall on C and H, and the energies' basis on other atoms.", "energies": "Single points on those structures, each with a search for lower electronic states, in x2c-TZVPPall (quadruple zeta from K on) with added diffuse functions, and with no counterpoise correction. Open shells are unrestricted, and so is a singlet where that lowers it. Each species has the spin that is lowest in ωB97M-V, which is the main method. ωB97M(2) is a double hybrid. Its second-order term can fail badly for a partly filled d shell, above all in the first row.", "thermal_terms": "An ideal gas at 1 bar, of rigid rotors with PBE0-D3(BJ)'s unscaled harmonic vibrations. The entropy of modes under about 100 cm⁻¹ is damped by Grimme's formula. Only one conformer counts, so entropies and free energies of floppy molecules are rough. All the methods share these terms, and the spin–orbit shift.", "charges_and_bond_orders": "Intrinsic charges and spin populations come from the DFT code's own form of intrinsic atomic orbitals, and bond orders are Wiberg–Mayer indices in similar orbitals.", "spin_orbit_coupling": "Its shift is that of self-consistent two-component PBE0, in a triple-zeta basis with spin–orbit core potentials on heavy atoms. A light degenerate radical has its first-order lowering instead, and a free F, Cl or Br atom has its hydride's shift plus that lowering (an atom's from the DFT code's built-in PBE atom)."}, "check_against_measurements": "This reaction counts as unchecked, as the check had too few cases like it. On 30 measured exchange enthalpies (nearly all the mean, per ligand, of replacing all of a centre's halides, methyls or hydrides with HF or water), ωB97M-V is off by a mean of 5 kJ/mol (11%), and passes the marks that were set beforehand.", "check_of_the_search": "Of 139 random reactions that were searched again, with 2.5 times the effort and other random starts, 0 of 263 species and 2 of 32 saddles came out over 4 kJ/mol lower. The largest fall in a barrier was 41 kJ/mol (13%). The reaction enthalpies moved by a mean of 0.1 kJ/mol (0.04%). That leaves out 1 whose repeat hadn't ended.", "products_less_reactants": {"enthalpy_at_298_K_kJ_per_mol": {"ωB97M-V": 131.1, "PBE0-D3(BJ)": 119.5, "r²SCAN-D4": 97.2, "ωB97M(2)": 129.4}, "agreement": "The 4 values agree on its sign. They span 34 kJ/mol, or 26% of ωB97M-V's.", "its_parts_kJ_per_mol": {"ωB97M-V electronic energy": 131.3, "spin–orbit shift": 0.1, "PBE0-D3(BJ) zero-point energy": 2.8, "heating to 298 K": -3.0}, "PBE0-D3(BJ)_entropy_at_298_K_J_per_mol_K": 100, "ωB97M-V_Gibbs_energy_at_1_bar_kJ_per_mol": {"298 K": 101, "500 K": 81, "700 K": 62}, "D3(BJ)_dispersion's_part_of_PBE0's_value_kJ_per_mol": 67.1}, "barrier": {"path": "One step, in the reactant's spin, in which one molecule of the co-reactant binds to the centre, and passes a hydrogen to the leaving ligand's donor atom. No other mechanism was searched, and one may be faster. Any complex of the two reactants isn't calculated here. Where a Lewis acid meets a base such as NH3 or H2O, the barrier from their complex can be higher by 100 kJ/mol or more.", "search": "It's the lowest found in 48 tries with the learned potential OrbMol-v2, refined in PBE0-D3(BJ). Only the potential's own saddle, which lies close by, was followed downhill to both sides.", "check_against_measurements": "This kind of step is unchecked, as the check had no such case. A check on 9 measured activation energies (of β-hydride elimination from alkyls of B, Al and Ga, and of the decay of SiH4, Si2H6 and GeH4) missed its marks, as only 5 gave a saddle in PBE0. With ωB97M-V added for such saddles, 9 of the same cases give one, and ωB97M-V is off by a mean of 10 kJ/mol (6.3%), and most on Si2H6, whose saddle lies under its products. Its changes between like molecules are 83% off, and too few are clear for a verdict.", "notes": ["In enthalpy the saddle lies below the separate products, so parting those takes more than this barrier."], "from_the_separate_reactants_to_the_saddle_without_tunnelling": {"enthalpy_at_298_K_kJ_per_mol": {"ωB97M-V": 85.0, "PBE0-D3(BJ)": 86.9, "r²SCAN-D4": 74.7, "ωB97M(2)": 92.5}, "agreement": "The 4 values agree on its sign. They span 18 kJ/mol, or 21% of ωB97M-V's.", "its_parts_kJ_per_mol": {"ωB97M-V electronic energy": 84.6, "spin–orbit shift": -3.6, "PBE0-D3(BJ) zero-point energy": 8.7, "heating to 298 K": -4.8}, "PBE0-D3(BJ)_entropy_at_298_K_J_per_mol_K": -141, "ωB97M-V_Gibbs_energy_at_1_bar_kJ_per_mol": {"298 K": 127, "500 K": 156, "700 K": 185}, "D3(BJ)_dispersion's_part_of_PBE0's_value_kJ_per_mol": -7.6}, "saddle_in_PBE0-D3(BJ)": {"imaginary_wavenumber_cm⁻¹": 134, "breaking": [{"bond": "O–H", "length_Å": 0.992, "order": 0.69}, {"bond": "Ir–N", "length_Å": 2.859, "order": 0.08}], "forming": [{"bond": "N–H", "length_Å": 1.744, "order": 0.16}, {"bond": "Ir–O", "length_Å": 3.029, "order": 0.06}], "moving_hydrogen's_intrinsic_charge_e": 0.34, "centre's_intrinsic_charge_e": 0.99, "atoms_Å": "Ir 0.000 0.000 0.000; C -1.274 -4.625 0.145; C -2.358 -3.556 0.137; C -3.218 -3.679 -1.118; N -1.780 -2.226 0.231; C -2.343 -1.310 0.983; C -3.554 -1.626 1.823; N -1.781 -0.107 1.007; C -2.338 1.077 1.645; C -3.777 1.432 1.262; C -2.124 1.122 3.156; H -1.720 -5.620 0.080; H -0.683 -4.575 1.060; H -0.604 -4.501 -0.708; H -3.003 -3.764 0.998; H -4.014 -2.932 -1.119; H -2.607 -3.519 -2.009; H -3.674 -4.670 -1.186; H -4.407 -1.900 1.200; H -3.842 -0.802 2.461; H -3.335 -2.477 2.470; H -1.730 1.882 1.237; H -3.948 1.257 0.200; H -3.951 2.492 1.461; H -4.531 0.876 1.818; H -1.072 0.963 3.388; H -2.700 0.357 3.679; H -2.422 2.096 3.553; C 1.000 3.323 -0.428; C 1.098 2.859 1.010; C 0.222 3.725 1.910; N 0.791 1.448 1.140; C 1.273 0.643 2.081; C 2.075 1.066 3.266; N 0.937 -0.583 1.766; C 1.238 -1.756 2.546; C 1.798 -2.843 1.645; C 0.015 -2.253 3.306; H -0.010 3.169 -0.804; H 1.682 2.764 -1.066; H 1.239 4.385 -0.489; H 2.141 2.997 1.325; H 0.229 3.370 2.941; H 0.577 4.758 1.899; H -0.812 3.722 1.560; H 1.552 0.818 4.191; H 3.036 0.547 3.280; H 2.263 2.136 3.257; H 2.009 -1.490 3.280; H 1.968 -3.765 2.205; H 1.086 -3.053 0.846; H 2.743 -2.533 1.198; H 0.276 -3.112 3.930; H -0.757 -2.555 2.599; H -0.393 -1.470 3.946; C -2.285 2.390 -2.141; C -1.694 1.059 -2.588; C -2.706 -0.070 -2.471; N -0.496 0.756 -1.843; C 0.707 0.586 -2.363; C 1.043 0.745 -3.807; N 1.538 0.221 -1.403; C 2.921 -0.133 -1.577; C 3.106 -1.612 -1.898; C 3.712 0.254 -0.338; H -1.608 3.215 -2.365; H -3.236 2.582 -2.641; H -2.462 2.380 -1.064; H -1.422 1.153 -3.645; H -2.976 -0.226 -1.426; H -2.284 -1.001 -2.845; H -3.610 0.164 -3.037; H 0.627 -0.094 -4.371; H 2.118 0.761 -3.966; H 0.620 1.666 -4.210; H 3.328 0.442 -2.418; H 2.563 -1.885 -2.805; H 4.161 -1.854 -2.042; H 2.734 -2.224 -1.072; H 4.769 0.012 -0.462; H 3.331 -0.286 0.530; H 3.621 1.323 -0.138; O -0.183 -2.277 -1.989; H -0.760 -2.244 -1.184; H 0.666 -2.587 -1.673"}}, "rates": {"method": "Transition-state theory for this one path, with no tunnelling or recrossing, for a free precursor molecule in 100 Pa of the co-reactant. It's capped where the step or its reverse would outrun the collisions of hard spheres 5 Å across. Where the two bind by over about 90 kJ/mol, most of the precursor can be held as their complex, and reacts more slowly than this. It's the forward rate alone, in the high-pressure limit, so a small molecule at a reactor's pressure can be far slower, and a surface far faster. The rates aren't checked against measurements, and an error of 10 kJ/mol changes one 8-fold at 300 °C. The methods share their entropies, whose error can be tenfold too, and isn't in the spread.", "200 °C": {"log10_of_the_rate_per_s": {"ωB97M-V": -6.8, "PBE0-D3(BJ)": -7.0, "r²SCAN-D4": -5.7, "ωB97M(2)": -7.6}, "spread_across_methods_in_powers_of_ten": 2.0, "in_ωB97M-V": {"set_by": "the saddle", "ΔH_kJ_per_mol": 85, "log10_of_the_prefactor_of_exp(−ΔH/RT)_per_s": 2.6}}, "300 °C": {"log10_of_the_rate_per_s": {"ωB97M-V": -5.1, "PBE0-D3(BJ)": -5.3, "r²SCAN-D4": -4.2, "ωB97M(2)": -5.8}, "spread_across_methods_in_powers_of_ten": 1.6, "in_ωB97M-V": {"set_by": "the saddle", "ΔH_kJ_per_mol": 85, "log10_of_the_prefactor_of_exp(−ΔH/RT)_per_s": 2.7}}, "400 °C": {"log10_of_the_rate_per_s": {"ωB97M-V": -3.9, "PBE0-D3(BJ)": -4.0, "r²SCAN-D4": -3.1, "ωB97M(2)": -4.5}, "spread_across_methods_in_powers_of_ten": 1.4, "in_ωB97M-V": {"set_by": "the saddle", "ΔH_kJ_per_mol": 85, "log10_of_the_prefactor_of_exp(−ΔH/RT)_per_s": 2.8}}}, "species": [{"species": "Ir(iPr-amd)3", "name": "tris(N,N'-diisopropylacetamidinato)iridium", "formula": "C24H51IrN6", "spin": "singlet", "spins_tried": ["singlet", "triplet", "quintet"], "starts_relaxed": {"by the learned potential": 66, "by DFT, until clearly higher": 5}, "in_PBE0-D3(BJ)": {"bonds_to_the_centre": [{"ligand": "iPr-amd", "count": 3, "binds": "by 2 of its 2 possible donor atoms", "distances_Å": {"Ir–N": [2.08, 2.085]}, "sum_of_those_bonds'_orders": 0.94, "ligand's_intrinsic_charge_e": -0.32}], "angles_degrees": {"N–Ir–N": [62, 87, 88, 106, 164, 165]}, "centre's_charge_e": {"intrinsic": 0.97, "Bader": 1.27}, "dipole_moment_D": 0.07, "highest_filled_level_eV": -4.49, "orbital_gap_eV": 4.27, "zero_point_energy_kJ_per_mol": 1934.5, "entropy_at_298_K_J_per_mol_K": 939, "strongest_harmonic_infrared_bands_[cm⁻¹,km/mol]": [[1596, 625], [1605, 298], [3062, 268], [3120, 231], [3136, 276]], "atoms_Å": "Ir 0.000 0.000 0.000; C -0.744 -3.944 -0.260; C -1.540 -2.801 -0.880; C -1.160 -2.631 -2.341; N -1.365 -1.569 -0.153; C -2.174 -1.093 0.776; C -3.437 -1.721 1.268; N -1.678 0.044 1.227; C -2.298 0.868 2.235; C -1.270 1.390 3.226; C -3.068 2.032 1.620; H -0.846 -4.857 -0.851; H -1.082 -4.157 0.756; H 0.314 -3.681 -0.216; H -2.601 -3.079 -0.848; H -1.769 -1.869 -2.825; H -0.118 -2.323 -2.417; H -1.287 -3.573 -2.878; H -4.272 -1.022 1.194; H -3.334 -2.005 2.318; H -3.687 -2.615 0.702; H -3.015 0.250 2.791; H -0.756 0.576 3.735; H -1.751 2.021 3.976; H -0.522 1.981 2.701; H -3.879 1.679 0.981; H -2.398 2.639 1.009; H -3.498 2.669 2.396; C 1.839 3.071 -1.084; C 1.635 2.864 0.408; C 0.612 3.862 0.940; N 1.255 1.504 0.699; C 1.712 0.801 1.718; C 2.733 1.287 2.693; N 1.130 -0.385 1.710; C 1.383 -1.455 2.643; C 2.423 -2.436 2.113; C 0.099 -2.188 2.992; H 0.916 2.845 -1.616; H 2.619 2.418 -1.474; H 2.116 4.107 -1.290; H 2.591 3.067 0.907; H 0.514 3.792 2.024; H 0.898 4.886 0.688; H -0.366 3.662 0.500; H 2.417 2.226 3.150; H 2.909 0.563 3.485; H 3.683 1.469 2.186; H 1.775 -1.023 3.572; H 2.574 -3.260 2.814; H 2.091 -2.853 1.161; H 3.383 -1.945 1.951; H 0.305 -3.000 3.692; H -0.343 -2.608 2.091; H -0.632 -1.517 3.442; C -1.771 2.768 -2.321; C -1.785 1.254 -2.496; C -3.078 0.674 -1.948; N -0.639 0.632 -1.880; C 0.488 0.307 -2.488; C 0.809 0.502 -3.933; N 1.313 -0.216 -1.600; C 2.630 -0.717 -1.903; C 2.633 -2.232 -2.073; C 3.632 -0.311 -0.834; H -0.895 3.213 -2.795; H -2.664 3.220 -2.760; H -1.746 3.020 -1.260; H -1.761 1.042 -3.572; H -3.126 0.833 -0.873; H -3.144 -0.397 -2.132; H -3.938 1.162 -2.413; H 1.115 -0.439 -4.393; H 1.635 1.208 -4.045; H -0.042 0.892 -4.485; H 2.957 -0.273 -2.852; H 1.996 -2.541 -2.903; H 3.644 -2.602 -2.264; H 2.260 -2.709 -1.166; H 4.622 -0.705 -1.072; H 3.322 -0.710 0.131; H 3.700 0.772 -0.742"}}, {"species": "H2O", "name": "water", "formula": "H2O", "smiles": "O", "spin": "singlet"}, {"species": "Ir(OH)(iPr-amd)2", "name": "bis(N,N'-diisopropylacetamidinato)(hydroxo)iridium", "formula": "C16H35IrN4O", "spin": "singlet", "spins_tried": ["singlet", "triplet", "quintet"], "starts_relaxed": {"by the learned potential": 66, "by DFT, until clearly higher": 6}, "in_PBE0-D3(BJ)": {"bonds_to_the_centre": [{"ligand": "OH", "count": 1, "distances_Å": {"Ir–O": 1.921}, "bond_order": 0.69, "relaxed_force_constant_N_per_m": 319, "ligand's_intrinsic_charge_e": -0.49}, {"ligand": "iPr-amd", "count": 1, "binds": "by 2 of its 2 possible donor atoms", "distances_Å": {"Ir–N": [2.045, 2.048]}, "sum_of_those_bonds'_orders": 1.07, "ligand's_intrinsic_charge_e": -0.21}, {"ligand": "iPr-amd", "count": 1, "binds": "by 2 of its 2 possible donor atoms", "distances_Å": {"Ir–N": [2.036, 2.067]}, "sum_of_those_bonds'_orders": 1.06, "ligand's_intrinsic_charge_e": -0.23}], "angles_degrees": {"N–Ir–N": [62, 63, 81, 112, 173], "N–Ir–O": [91, 96, 139, 140]}, "centre's_charge_e": {"intrinsic": 0.93, "Bader": 1.21}, "dipole_moment_D": 2.9, "highest_filled_level_eV": -4.88, "orbital_gap_eV": 4.36, "zero_point_energy_kJ_per_mol": 1324.6, "entropy_at_298_K_J_per_mol_K": 761, "strongest_harmonic_infrared_bands_[cm⁻¹,km/mol]": [[1560, 244], [1607, 166], [1618, 162], [3046, 155], [3129, 203]], "atoms_Å": "Ir 0.000 0.000 0.000; O -1.391 0.327 1.284; H -2.187 -0.173 1.093; C 1.249 1.948 2.747; C 0.935 2.735 1.487; C -0.350 3.540 1.645; N 0.829 1.833 0.366; C 1.192 2.053 -0.878; C 1.749 3.309 -1.451; N 0.952 0.935 -1.554; C 0.713 0.898 -2.977; C 0.950 -0.499 -3.519; C -0.692 1.385 -3.318; H 1.312 2.614 3.610; H 0.462 1.213 2.927; H 2.199 1.421 2.649; H 1.764 3.429 1.302; H -0.549 4.130 0.748; H -1.187 2.859 1.800; H -0.279 4.221 2.496; H 2.567 3.088 -2.137; H 0.982 3.854 -2.008; H 2.120 3.964 -0.665; H 1.437 1.576 -3.449; H 0.808 -0.518 -4.601; H 0.244 -1.196 -3.064; H 1.958 -0.843 -3.287; H -1.430 0.757 -2.817; H -0.847 2.412 -2.981; H -0.872 1.345 -4.395; C -2.504 -3.132 0.470; C -1.890 -2.574 -0.809; C -2.849 -1.647 -1.533; N -0.653 -1.888 -0.532; C 0.557 -2.407 -0.577; C 0.926 -3.837 -0.774; N 1.413 -1.412 -0.393; C 2.745 -1.582 0.139; C 3.626 -0.408 -0.243; C 2.712 -1.771 1.652; H -3.433 -3.664 0.256; H -1.815 -3.821 0.961; H -2.722 -2.329 1.177; H -1.682 -3.419 -1.478; H -3.802 -2.146 -1.721; H -3.041 -0.749 -0.940; H -2.431 -1.326 -2.488; H 1.212 -4.295 0.176; H 1.773 -3.924 -1.455; H 0.092 -4.406 -1.181; H 3.164 -2.489 -0.315; H 3.658 -0.277 -1.324; H 4.642 -0.560 0.127; H 3.231 0.510 0.196; H 2.253 -0.900 2.122; H 3.721 -1.895 2.053; H 2.123 -2.647 1.928"}}, {"species": "HiPr-amd", "name": "N,N'-diisopropylacetamidine", "formula": "C8H18N2", "smiles": "CC(=NC(C)C)NC(C)C", "spin": "singlet"}], "run_times": ["search over shapes, conformers and spins, with the learned potential OrbMol-v2, 4 runs (3 to 82 atoms): 13 to 4,077 s each on 4 vCPUs (AMD EPYC).", "PBE0-D3(BJ) relaxations and vibrations, in the DFT code (82 atoms): 221 s on one H200.", "single points in four functionals, with PBE0's charges and bond orders, in the DFT code, 2 runs (82 to 85 atoms): 101 to 161 s each on one H200.", "PBE0-D3(BJ) relaxations and vibrations, in the DFT code (3 atoms): 7 s on 4 vCPUs (AMD EPYC).", "single points in four functionals, with PBE0's charges and bond orders, in the DFT code (3 atoms): 13 s on 4 vCPUs (AMD EPYC).", "PBE0-D3(BJ) relaxations and vibrations, in the DFT code (57 atoms): 2,671 s on 32 vCPUs (AMD EPYC).", "single points in four functionals, with PBE0's charges and bond orders, in the DFT code (57 atoms): 988 s on 32 vCPUs (AMD EPYC).", "PBE0-D3(BJ) relaxations and vibrations, in the DFT code (28 atoms): 95 s on 16 vCPUs (AMD EPYC).", "single points in four functionals, with PBE0's charges and bond orders, in the DFT code (28 atoms): 60 s on 16 vCPUs (AMD EPYC).", "PBE0 single points without and with spin–orbit coupling, in the DFT code, 3 runs (57 to 85 atoms): 108 to 182 s each on 32 vCPUs (AMD EPYC).", "PBE0 single points without and with spin–orbit coupling, in the DFT code (3 atoms): 3 s on 4 vCPUs (AMD EPYC).", "PBE0 single points without and with spin–orbit coupling, in the DFT code (28 atoms): 14 s on 8 vCPUs (AMD EPYC).", "search for the saddle point, with the learned potential OrbMol-v2 (85 atoms): 9,793 s on 4 vCPUs (AMD EPYC).", "PBE0-D3(BJ) saddle search and vibrations, in the DFT code (85 atoms): 163 s on one H200."]}